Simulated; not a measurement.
{"formula": "Ac2Pd2Au", "space_group": "Cmmm", "property": "plasma frequency and Fermi velocity", "method": {"name": "r²SCAN", "program": "The DFT code and BoltzTraP2 26.3.1", "known_error": "In our tests on 28 metals, its plasma frequencies missed the measured ones by 13% in the median and were mostly too high, most of all in the magnets Fe and FeSn, at 1.7 and 2.6 times the measured."}, "notes": ["BoltzTraP2 interpolated the bands from 290 irreducible k-points. The sums over the Fermi surface are at 300 K, without spin–orbit coupling. The plasma frequency is Drude's, unscreened. All electrons are taken to have one mean free path λ, which isn't calculated. Correlations that make electrons heavier are left out."], "values": {"plasma_frequency_eV": 4.28, "rms_fermi_velocity_1e5_m_per_s": 5.54, "resistivity_times_mean_free_path_1e-16_ohm_m2": 16.0, "lowest_plasma_frequency_eV": 4.18, "highest_plasma_frequency_eV": 4.37, "resistivity_times_mean_free_path_along_best_axis_1e-16_ohm_m2": 15.3, "resistivity_times_mean_free_path_along_worst_axis_1e-16_ohm_m2": 17.2}, "structure": {"cell": {"a": 4.252, "b": 15.07, "c": 4.06}, "sites": [["Ac", "4i", 0, 0.1278, 0], ["Pd", "4j", 0, 0.3104, 0.5], ["Au", "2c", 0.5, 0, 0.5]], "relaxed_in": "r²SCAN", "starting_structure": "a calculated one from the Alexandria database"}, "ground_state": {"method": "r²SCAN", "program": "dft", "energy_above_hull_meV_per_atom": 2, "magnetic_order": "none"}, "notes_on_the_results": {"notes": ["The plasma frequency is 4.37 eV along a, 4.28 along c and 4.18 along b, with a root mean square of 4.28. On their own k-mesh, these sums have 0.59 states per eV and atom at the Fermi level.", "The resistivity times λ is 15.3 × 10⁻¹⁶ Ω m² along a, 15.6 along c and 17.2 along b, with a harmonic mean of 16.0."]}, "run_times": {"this_property": ["r²SCAN single point with band energies, 2 runs (5 atoms, 336 k-points): 27 s (bands at 110 k-points) and 39 s (bands at 290 k-points) on 4 vCPUs (Intel Xeon).", "r²SCAN single point with band energies (5 atoms, 336 k-points, bands at 320 k-points): 12 s on 16 vCPUs (Intel Xeon).", "BoltzTraP2, band interpolation and Boltzmann transport, 2 runs (5 atoms, 5 bands): 6 s (110 irreducible k-points) and 7 s (290 irreducible k-points) on 4 vCPUs (Intel Xeon).", "Together these used 8.5 vCPU-minutes."]}}